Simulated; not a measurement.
{"defect": "C in place of Si (an antisite)", "place": "1.0 Å into the 4H-SiC from interface 1, the Si face, (0001), of 4H-SiC under Al₂O₃", "stack": "Al₂O₃ on 4H-SiC(0001)", "series": ["C on the Si site of 4H-SiC in a stack of Al₂O₃ on 4H-SiC(0001), by its depth at interface 1, the Si face, (0001), of 4H-SiC under Al₂O₃"], "model": "The clean cell has 285 atoms and is 11.1 × 11.1 Å in the plane. It repeats 12 Å of 4H-SiC and 12 Å of amorphous Al₂O₃, with no vacuum. The cell is a periodic stack of 12 Å of 4H-SiC(0001), at its own r²SCAN lattice in the plane, and 12 Å of amorphous Al₂O₃, of about 3.1 g/cm³. The channel's two faces have 13 Si–O, 7 C–Al, 6 C–O, 2 C–H and 2 Si–H bonds. The film has just enough oxygen to close every shell. The learned potentials NEP89 and PET-MAD melted the film and cooled it over about 90 ps, with restraints that kept the faces' chosen bonds, the layers and a small dipole, and kept it from crystallising. It was chosen from several such quenches for a clean gap and a weak field in the channel, in r²SCAN. r²SCAN made and undid 12 defects in it, to let it settle, and relaxed its atoms and its period. A real interface has many local structures, and this is only one model. The disorder of so small a cell leaves a built-in field of about 0.9 V/nm in the film, in HSE06, which shifts its levels with depth.", "method": "Plane-wave PAW DFT in our DFT code, with waves that fade out about a cutoff of 510 eV and end at 561, the one k-point (¼, ¼, ¼) and 0.01 eV of Gaussian smearing. The meta-GGA r²SCAN and the screened hybrid HSE06 each relaxed all the atoms, at a fixed lattice. The learned potential PET-MAD, which knows no charge, relaxed 54 starts near this site and proposed 16 forms. Rough neutral single points, and then the relaxed states' orbitals, suggested which charges could be stable with the Fermi level between about -1.6 and 3.8 eV on HSE06's scale below. No charge past ±4 was tried, nor past ±2 in a cell that differs from the clean one only by an O atom or an added H. r²SCAN relaxed the likeliest forms, and some that were built by rule, with the charge +2, +1, 0, −1 or −2. In each charge that it held, it also relaxed any new form among the lowest two that another learned potential found from those forms and 32 or more distortions. That search had two rounds, whose starts and forms are counted together, repeats included. The second had more and other distortions, and handed up to twice as many forms to r²SCAN. In the end each charge's Gaussian was moved across the layers from the defect's centre, by its fitted dipole over that charge and by 4 Å at most. The dipole was fitted again there, and that correction is the one used unless it gave a lower energy. The forms were then ranked again. HSE06 relaxed the lowest of them and further starts, with the charge +2, +1, 0, −1 or −2. Each charge's lowest state was then solved again, in every functional, with a free spin and a search for lower electronic states. A charge counts only if it stays at the defect. Its periodic images are removed by this study's own solution of Komsa and Pasquarello's model, with a Gaussian charge and a fitted dipole between layers of calculated permittivity, lined up at the far atoms. As a check, HSE06 relaxed each state again in a cell of twice the area, without that search. A layer's band edges are calculated apart, in the same functional on a k-mesh, and lined up by the potential at its inner atoms. They are the bulk material's, and lack a thin layer's confinement, though a monolayer's are those of the lone sheet. A crystal's have r²SCAN's shift from spin–orbit coupling, which nothing else has, and a glass's lie in the tails of its bands. No energy has vibrations or temperature.", "known_errors": "Against 10 measured levels of dangling bonds at Si and SiC under SiO₂, HSE06 was 0.58 eV off on average (28% of the gap). That failed our check, as it did no better between like cases than predicting no change. On Si its +1/0 levels were on average 0.31 eV too low (28%), and its 0/−1 levels 0.13 eV too high (12%). On SiC those of a C adatom over a second-layer C, which may not be the measured centre, were 2.01 eV too high (62%). On the hollow site, which was tried afterwards, its +1/0 level was 0.43 eV too low (13%), and its 0/−1 level 0.92 eV too high (28%). Against 46 measured levels of main-group defects in bulk crystals, placed in the middle of such stacks' channels, HSE06 gave a value for 43, and was 0.13 eV off on average (7% of the gap). That missed our marks, but beat predicting no change between like cases. Against 24 measured levels of transition metals placed likewise, HSE06 was 0.18 eV off on average (13% of the gap). That passed our check. Against 9 measured levels in insulators, which are less surely assigned, HSE06 gave a value for 7, and was 0.54 eV off on average (8% of the insulator's calculated gap), mostly too low. That missed our marks, but beat predicting no change between like cases. Against 36 measured valence offsets at insulators, HSE06 was 0.73 eV off on average (36% of their size), mostly too low. That missed our marks, but beat predicting no change between like cases. HSE06's isotropic hyperfine couplings were a median of 22% from 9 measured ones. That missed our marks, but beat predicting no change between like cases. This stack's HSE06 barrier for holes from 4H-SiC into amorphous Al₂O₃, at its (0001) face, is 0.25 eV (14%) under one laboratory's measurement. This stack's HSE06 barrier for electrons from 4H-SiC into amorphous Al₂O₃, at its (0001) face, is 0.89 eV (57%) under one laboratory's measurement. A 4×4 k-mesh moved r²SCAN's formation energies of seven defects by up to 0.03 eV (about 1%) in a stack on Si that is 12 Å wide, and a Si vacancy's by 0.18 eV (about 5%) in one of 11 Å. The search for forms had one round unless the method says two, and it can miss a lower one, above all in a glass. After one round, a harder search put some charge over 0.1 eV lower in r²SCAN in 18 of 70 random defects, by 0.55 eV on average (19% of those formation energies) and up to 1.3. After two, a third round did so in 8 of 50 others, by 0.47 eV on average (23% of those formation energies) and up to 1.0. A state with fewer than two unpaired electrons had our DFT code's light search for lower electronic states, and its standard one lowered none of 180 such states. In 139 defects, VASP's r²SCAN levels on the same structures differed by 0.02 eV on average (0.8% of the first layer's HSE06 gap).", "notes": ["In HSE06 these atoms have left their sites in the clean stack, by up to 2.7 Å: in charge +2, O156; in charge 0 and −1, Al197; in charge −2, O156, Al197 and O285. The energies and levels of such a charge include that rearrangement.", "In HSE06's charge −2 the stack has rebonded well beyond the defect, and an atom over 5 Å away has moved by over 1 Å. Its energy and levels include that rearrangement.", "In HSE06's charge −2 the atoms that have moved or rebonded reach nearly or right across the cell, so that form may need its own periodic images. ", "At a level outside the gap of 4H-SiC, one of the two charges would in time give its carrier to those bands. It stays at the defect here, since this thin cell's gap is wider or its own atoms hold it."], "conventions": "Edges, levels and orbitals count from each functional's own valence edge of 4H-SiC, where that layer comes nearest to the defect. A formation energy has the Fermi level there, and exchanges atoms with graphite and Si. A solid element has its r²SCAN structure, a dense k-mesh, and no spin unless it's Cr, Mn, Fe, Co or Ni. Atoms keep their numbers in the clean stack. The near atoms' places count from the defect's centre, with z across the layers. Each is at its periodic image nearest that, so a bond may cross the cell's edge. An IAO charge is an atom's charge in our DFT code's intrinsic atomic orbitals. A distortion includes any shift of whole layers against each other, which so small a cell can exaggerate.", "the_site_in_the_clean_stack_in_HSE06": {"atoms": [{"atom": "Si141", "bonds_angstrom": ["O 1.646", "C 1.876", "C 1.884", "C 1.895"], "bond_angles_degrees": [104.4, 107.1, 108.3, 108.9, 111.2, 116.9], "iao_charge": 1.28}]}, "band_edges_eV": {"HSE06": {"4H-SiC": {"valence": 0.0, "conduction": 3.13}, "amorphous Al₂O₃": {"valence": -1.6, "conduction": 3.84}}, "HISS": {"4H-SiC": {"valence": 0.0, "conduction": 3.67}, "amorphous Al₂O₃": {"valence": -1.91, "conduction": 4.6}}, "TASK": {"4H-SiC": {"valence": 0.0, "conduction": 2.96}, "amorphous Al₂O₃": {"valence": -1.37, "conduction": 4.75}}, "r²SCAN": {"4H-SiC": {"valence": 0.0, "conduction": 2.6}, "amorphous Al₂O₃": {"valence": -1.2, "conduction": 3.17}}, "G₀W₀ from HSE06, in the bulk crystal, on HSE06's scale, with no like correction to the defect's levels": {"known_error": "G₀W₀'s edges aren't shown to be better than the hybrids'. It has no vertex terms or vibrations, its gap of Si is 1.41 eV, or 26% over the 1.12 measured at room temperature, and a start from r²SCAN made seven crystals' gaps 6 to 15% narrower.", "4H-SiC": {"valence": -0.68, "conduction": 3.01}}}, "lowest held charges as the Fermi level rises through the gap of 4H-SiC": {"HSE06": ["0", "−2"], "HISS": ["+2", "0", "−2"], "TASK": ["0", "−2"], "r²SCAN": ["0", "−2"]}, "charge_transition_levels": [{"charges": "+2/+1", "eV": {"HSE06": 0.13, "HISS": 0.41, "TASK": -1.0, "r²SCAN": -0.57}, "against 4H-SiC": {"in the gap": ["HSE06", "HISS"], "under the valence edge": ["TASK", "r²SCAN"]}, "in_HSE06": {"both_charges_can_be_the_lowest": false, "mass_weighted_distortion_angstrom_root_u": 8.0, "note": "The two charges differ in their bonds, so the distortion and any relaxation energy include that rebonding, which may have a barrier.", "from the edges of 4H-SiC, eV": {"over_valence": 0.13, "under_conduction": 3.0}, "from the edges of amorphous Al₂O₃, eV": {"over_valence": 1.73, "under_conduction": 3.71}, "at the fixed atoms of charge +2": {"vertical_level_eV": 1.94, "relaxation_energy_eV": 1.81}, "eV in a cell of twice the area": 0.04}}, {"charges": "+2/0", "eV": {"HSE06": -0.08, "HISS": 0.21, "TASK": -0.69, "r²SCAN": -0.53}, "against 4H-SiC": {"under the valence edge": ["HSE06", "TASK", "r²SCAN"], "in the gap": ["HISS"]}, "in_HSE06": {"both_charges_can_be_the_lowest": true, "mass_weighted_distortion_angstrom_root_u": 13.8, "note": "The two charges differ in their bonds, so the distortion and any relaxation energy include that rebonding, which may have a barrier.", "from the edges of 4H-SiC, eV": {"over_valence": -0.08, "under_conduction": 3.21}, "from the edges of amorphous Al₂O₃, eV": {"over_valence": 1.52, "under_conduction": 3.92}, "eV in a cell of twice the area": -0.11}}, {"charges": "+1/0", "eV": {"HSE06": -0.29, "HISS": 0.01, "TASK": -0.38, "r²SCAN": -0.5}, "against 4H-SiC": {"under the valence edge": ["HSE06", "TASK", "r²SCAN"], "in the gap": ["HISS"]}, "in_HSE06": {"both_charges_can_be_the_lowest": false, "mass_weighted_distortion_angstrom_root_u": 11.5, "note": "The two charges differ in their bonds, so the distortion and any relaxation energy include that rebonding, which may have a barrier.", "from the edges of 4H-SiC, eV": {"over_valence": -0.29, "under_conduction": 3.42}, "from the edges of amorphous Al₂O₃, eV": {"over_valence": 1.31, "under_conduction": 4.13}, "at the fixed atoms of charge +1": {"vertical_level_eV": 1.61, "relaxation_energy_eV": 1.9}, "eV in a cell of twice the area": -0.25}}, {"charges": "0/−1", "eV": {"HSE06": 3.71, "HISS": 4.05, "TASK": 3.28, "r²SCAN": 3.06}, "against 4H-SiC": {"over the conduction edge": ["HSE06", "HISS", "TASK", "r²SCAN"]}, "in_HSE06": {"both_charges_can_be_the_lowest": false, "mass_weighted_distortion_angstrom_root_u": 4.8, "note": "The two charges differ in their bonds, so the distortion and any relaxation energy include that rebonding, which may have a barrier.", "from the edges of 4H-SiC, eV": {"over_valence": 3.71, "under_conduction": -0.58}, "from the edges of amorphous Al₂O₃, eV": {"over_valence": 5.31, "under_conduction": 0.13}, "at the fixed atoms of charge −1": {"vertical_level_eV": 1.91, "relaxation_energy_eV": 1.8}, "eV in a cell of twice the area": 3.8}}, {"charges": "0/−2", "eV": {"HSE06": 2.84, "HISS": 3.25, "TASK": 2.5, "r²SCAN": 2.35}, "against 4H-SiC": {"in the gap": ["HSE06", "HISS", "TASK", "r²SCAN"]}, "in_HSE06": {"both_charges_can_be_the_lowest": true, "mass_weighted_distortion_angstrom_root_u": 18.0, "note": "The two charges differ in their bonds, so the distortion and any relaxation energy include that rebonding, which may have a barrier.", "from the edges of 4H-SiC, eV": {"over_valence": 2.84, "under_conduction": 0.3}, "from the edges of amorphous Al₂O₃, eV": {"over_valence": 4.43, "under_conduction": 1.01}}}, {"charges": "−1/−2", "eV": {"HSE06": 1.96, "HISS": 2.44, "TASK": 1.72, "r²SCAN": 1.63}, "against 4H-SiC": {"in the gap": ["HSE06", "HISS", "TASK", "r²SCAN"]}, "in_HSE06": {"both_charges_can_be_the_lowest": false, "mass_weighted_distortion_angstrom_root_u": 16.5, "note": "The two charges differ in their bonds, so the distortion and any relaxation energy include that rebonding, which may have a barrier.", "from the edges of 4H-SiC, eV": {"over_valence": 1.96, "under_conduction": 1.17}, "from the edges of amorphous Al₂O₃, eV": {"over_valence": 3.56, "under_conduction": 1.88}}}], "U = E(q+1) + E(q−1) − 2E(q), in eV, by q": {"+1": {"HSE06": -0.42, "HISS": -0.4, "TASK": 0.62, "r²SCAN": 0.06}, "0": {"HSE06": 4.0, "HISS": 4.04, "TASK": 3.67, "r²SCAN": 3.56}, "−1": {"HSE06": -1.75, "HISS": -1.6, "TASK": -1.57, "r²SCAN": -1.43}}, "charge_states": [{"charge": "+2", "formation_energy_eV": {"HSE06": 4.26, "HISS": 3.96, "r²SCAN": 5.33}, "in_HSE06": {"net_spin_moment_mu_B": 0, "atoms": [{"atom": "C286", "bonds_angstrom": {"O156": 1.333, "C132": 1.459, "C129": 1.464}, "bond_angles_degrees": [113.9, 114.4, 131.6], "iao_charge": 0.43}, {"atom": "O156", "bonds_angstrom": {"C286": 1.333, "C125": 1.521}, "bond_angles_degrees": [109.9], "iao_charge": -0.35, "iao_charge_in_the_clean_stack": -0.88}, {"atom": "Al197", "bonds_angstrom": {"O159": 1.726, "O238": 1.812, "O152": 1.834, "O211": 1.878}, "bond_angles_degrees": [87.2, 94.2, 108.5, 110.8, 111.2, 134.5], "iao_charge": 1.36, "iao_charge_in_the_clean_stack": 1.3}, {"atom": "O159", "bonds_angstrom": {"Si144": 1.62, "Al197": 1.726}, "bond_angles_degrees": [131.1], "iao_charge": -0.9, "iao_charge_in_the_clean_stack": -0.86}, {"atom": "Al221", "bonds_angstrom": {"O223": 1.823, "O154": 1.887, "O199": 1.906, "O155": 1.921, "O238": 2.036}, "iao_charge": 1.32, "iao_charge_in_the_clean_stack": 1.28}], "new_bonds_angstrom": {"C125–O156": 1.52, "C129–C286": 1.46, "C132–C286": 1.46, "O156–C286": 1.33}, "broken_bonds_angstrom": {"O156–Al197": 3.02, "O159–Al221": 2.81}, "largest_move_of_a_host_atom_angstrom": {"within 5 Å": 1.38, "beyond": 0.33}, "localised_orbitals": [{"eV": 1.78, "spin": "both", "filling": 0.0, "share_on_the_near_atoms": 0.84, "largest_shares": {"C286": 0.4, "C132": 0.07, "C129": 0.07}}], "included_correction_for_periodic_images_eV": 0.41, "near_atoms_angstrom": {"C286": [0.35, -0.33, -0.22], "O156": [-0.47, 0.46, 0.48], "C132": [-0.21, -1.64, -0.54], "C129": [1.62, 0.3, -0.58], "C125": [-1.3, 1.31, -0.47], "Si144": [-2.01, -2.14, 0.11], "Si145": [2.06, 2.11, 0.05], "Si110": [-1.21, 1.19, -2.41], "Si117": [-0.32, -1.77, -2.48], "C96": [0.05, -0.04, -3.08], "Si114": [1.76, 0.41, -2.5], "Si137": [-2.99, 0.75, 0.15], "Si142": [-0.81, 3.03, 0.1], "Si150": [3.05, -0.84, 0.03], "Si147": [0.98, -3.03, 0.11], "O159": [-1.97, -2.01, 1.73], "O152": [-2.75, 0.82, 1.83], "Al197": [-2.13, -0.64, 2.76], "O211": [-1.0, -0.87, 4.24], "O238": [-3.45, -1.38, 3.76], "O155": [-5.11, -1.78, 1.78], "Al221": [-4.27, -3.05, 2.95], "O154": [-4.2, -4.55, 1.8], "O199": [-3.28, -4.35, 3.93], "O223": [5.38, -2.66, 3.99]}}, "change of HSE06's formation energy in a cell of twice the area, eV": 0.06, "higher_forms_without_the_electronic_search": {"r²SCAN": [{"eV_higher": 0.05, "net_spin_moment_mu_B": 0, "new_bonds_angstrom": {"C125–C286": 1.53, "C132–C286": 1.51, "O156–C286": 1.3}}, {"eV_higher": 0.1, "net_spin_moment_mu_B": 0, "new_bonds_angstrom": {"C129–C286": 1.57, "C132–C286": 1.52, "O156–C286": 1.28}}, {"eV_higher": 0.18, "net_spin_moment_mu_B": 0, "new_bonds_angstrom": {"Si117–O156": 1.78, "C125–C286": 1.59, "C129–C286": 1.52, "C132–O156": 1.44, "C132–C286": 1.37, "Si144–O156": 1.72}, "broken_bonds_angstrom": {"Si117–C132": 2.57, "C132–Si144": 2.69, "O156–Al197": 3.85, "O159–Al221": 2.9}}, {"eV_higher": 0.3, "net_spin_moment_mu_B": 0, "new_bonds_angstrom": {"C125–C286": 1.52, "C129–C286": 1.55, "O156–C286": 1.28}}]}}, {"charge": "+1", "formation_energy_eV": {"HSE06": 4.39, "HISS": 4.37, "r²SCAN": 4.76}, "in_HSE06": {"net_spin_moment_mu_B": 1, "atoms": [{"atom": "C286", "bonds_angstrom": {"O156": 1.286, "C132": 1.506, "C125": 1.521}, "bond_angles_degrees": [115.5, 116.5, 125.6], "iao_charge": 0.4}, {"atom": "C129", "bonds_angstrom": {"Si145": 1.831, "Si150": 1.836, "Si114": 1.842}, "bond_angles_degrees": [113.9, 115.0, 115.5], "iao_charge": -0.87, "iao_charge_in_the_clean_stack": -1.1}], "new_bonds_angstrom": {"C125–C286": 1.52, "C132–C286": 1.51, "O156–C286": 1.29}, "largest_move_of_a_host_atom_angstrom": {"within 5 Å": 0.43, "beyond": 0.07}, "hirshfeld_spins": {"C129": 0.56}, "hyperfine_couplings_MHz": [{"atom": "C129", "isotope": "C-13", "isotropic": 87.4, "principal_values": [25.6, 25.6, 211.0]}, {"atom": "Si145", "isotope": "Si-29", "isotropic": 34.1, "principal_values": [32.3, 34.2, 35.8]}, {"atom": "Si150", "isotope": "Si-29", "isotropic": 32.6, "principal_values": [31.0, 32.6, 34.3]}, {"atom": "Si114", "isotope": "Si-29", "isotropic": 31.5, "principal_values": [29.8, 31.1, 33.6]}], "localised_orbitals": [{"eV": 1.49, "spin": "down", "filling": 0.0, "share_on_the_near_atoms": 0.7, "largest_shares": {"C129": 0.46}}, {"eV": 2.84, "spin": "up", "filling": 0.0, "share_on_the_near_atoms": 0.81, "largest_shares": {"C286": 0.37, "O156": 0.12}}, {"eV": 2.98, "spin": "down", "filling": 0.0, "share_on_the_near_atoms": 0.73, "largest_shares": {"C286": 0.31, "O156": 0.1, "C129": 0.07}}], "included_correction_for_periodic_images_eV": 0.11, "near_atoms_angstrom": {"C286": [-0.58, -0.24, 0.18], "O156": [-0.46, -0.21, 1.46], "C125": [-1.18, 1.0, -0.48], "C132": [-0.48, -1.6, -0.45], "C129": [1.9, 0.52, -0.62], "Si110": [-1.24, 1.14, -2.4], "Si142": [-0.78, 2.84, 0.12], "Si117": [-0.43, -1.74, -2.39], "Si114": [1.74, 0.46, -2.46], "C96": [0.03, -0.05, -3.05], "Si147": [0.84, -2.94, 0.19], "Si145": [2.13, 2.2, 0.08], "Si137": [-3.0, 0.67, 0.15], "Si150": [3.0, -0.78, 0.07], "Si144": [-2.2, -2.3, 0.12], "Al197": [-1.89, -0.69, 2.64], "O159": [-2.32, -2.24, 1.77]}}, "change of HSE06's formation energy in a cell of twice the area, eV": -0.04, "higher_forms_without_the_electronic_search": {"r²SCAN": [{"eV_higher": 0.08, "net_spin_moment_mu_B": 1, "new_bonds_angstrom": {"C129–C286": 1.57, "C132–C286": 1.51, "O156–C286": 1.28}}, {"eV_higher": 0.27, "net_spin_moment_mu_B": 1, "new_bonds_angstrom": {"C125–C286": 1.52, "C129–C286": 1.56, "O156–C286": 1.28}}, {"eV_higher": 1.41, "net_spin_moment_mu_B": 1, "new_bonds_angstrom": {"C125–C286": 1.52, "C129–C286": 1.53, "C132–O156": 1.54, "O156–C286": 1.37}, "broken_bonds_angstrom": {"O156–Al197": 2.77}}, {"eV_higher": 1.53, "net_spin_moment_mu_B": 1, "new_bonds_angstrom": {"C125–O156": 1.54, "C129–C286": 1.53, "C132–C286": 1.52, "O156–C286": 1.36}, "broken_bonds_angstrom": {"O156–Al197": 2.94, "O159–Al221": 2.7}}]}}, {"charge": "0", "formation_energy_eV": {"HSE06": 4.11, "HISS": 4.38, "r²SCAN": 4.26}, "in_HSE06": {"net_spin_moment_mu_B": 0, "atoms": [{"atom": "C286", "bonds_angstrom": {"O156": 1.422, "C125": 1.638, "C132": 1.641, "C129": 1.651}, "bond_angles_degrees": [106.7, 108.4, 108.6, 109.8, 111.4, 111.8], "iao_charge": 0.29}, {"atom": "O152", "bonds_angstrom": {"Si137": 1.609, "Al268": 1.782}, "bond_angles_degrees": [133.1], "iao_charge": -0.91, "iao_charge_in_the_clean_stack": -0.85}, {"atom": "Al197", "bonds_angstrom": {"O159": 1.748, "O156": 1.78, "O211": 1.817, "O162": 1.851}, "bond_angles_degrees": [99.3, 106.7, 108.2, 111.7, 114.0, 116.1], "iao_charge": 1.36, "iao_charge_in_the_clean_stack": 1.3}, {"atom": "O159", "bonds_angstrom": {"Si144": 1.628, "Al197": 1.748}, "bond_angles_degrees": [114.6], "iao_charge": -0.91, "iao_charge_in_the_clean_stack": -0.86}, {"atom": "Al221", "bonds_angstrom": {"O223": 1.831, "O154": 1.835, "O238": 1.847, "O199": 1.957, "O155": 2.016}, "iao_charge": 1.3, "iao_charge_in_the_clean_stack": 1.28}, {"atom": "O238", "bonds_angstrom": {"Al281": 1.826, "Al273": 1.836, "Al221": 1.847}, "bond_angles_degrees": [104.5, 116.3, 123.5], "iao_charge": -0.88, "iao_charge_in_the_clean_stack": -0.85}], "new_bonds_angstrom": {"C125–C286": 1.64, "C129–C286": 1.65, "C132–C286": 1.64, "O156–C286": 1.42, "O162–Al197": 1.85}, "broken_bonds_angstrom": {"O152–Al197": 3.67, "O159–Al221": 2.78, "Al197–O238": 3.36}, "largest_move_of_a_host_atom_angstrom": {"within 5 Å": 1.69, "beyond": 0.38}, "included_correction_for_periodic_images_eV": 0.0, "near_atoms_angstrom": {"C286": [0.0, 0.0, 0.0], "O156": [-0.01, -0.04, 1.42], "C125": [-1.1, 1.11, -0.5], "C132": [-0.37, -1.51, -0.52], "C129": [1.51, 0.45, -0.5], "Al197": [-0.42, -1.53, 2.32], "Si110": [-1.24, 1.22, -2.39], "Si114": [1.68, 0.49, -2.4], "Si117": [-0.41, -1.68, -2.41], "Si147": [0.84, -2.86, 0.07], "Si137": [-2.9, 0.79, 0.18], "Si142": [-0.76, 2.91, 0.09], "Si150": [2.93, -0.71, 0.08], "Si144": [-2.09, -2.17, 0.11], "Si145": [2.08, 2.19, 0.08], "C96": [0.01, 0.01, -3.08], "O159": [-1.9, -2.25, 1.73], "O162": [0.78, -2.82, 1.78], "O152": [-2.88, 1.14, 1.75], "O211": [-0.59, -1.28, 4.11], "Al268": [-2.32, 2.56, 2.67], "O238": [-3.46, -1.61, 3.74], "Al281": [-2.16, -1.92, 4.99], "O155": [-5.23, -1.78, 1.82], "Al221": [-4.24, -3.1, 2.97], "Al273": [-4.86, -0.44, 4.0], "O154": [-4.24, -4.5, 1.79], "O199": [-3.22, -4.47, 3.93], "O223": [5.35, -2.91, 3.99]}}, "change of HSE06's formation energy in a cell of twice the area, eV": 0.0, "higher_forms_without_the_electronic_search": {"r²SCAN": [{"eV_higher": 0.43, "net_spin_moment_mu_B": 0, "new_bonds_angstrom": {"C125–C286": 1.65, "C129–C286": 1.71, "C132–C286": 1.65, "O156–C286": 1.42}}]}}, {"charge": "−1", "formation_energy_eV": {"HSE06": 7.82, "HISS": 8.43, "r²SCAN": 7.32}, "in_HSE06": {"net_spin_moment_mu_B": 1, "atoms": [{"atom": "C286", "bonds_angstrom": {"C125": 1.559, "C129": 1.564, "C132": 1.567}, "bond_angles_degrees": [117.8, 118.1, 118.3], "iao_charge": 0.03}, {"atom": "O152", "bonds_angstrom": {"Si137": 1.608, "Al268": 1.793}, "bond_angles_degrees": [133.2], "iao_charge": -0.91, "iao_charge_in_the_clean_stack": -0.85}, {"atom": "Al197", "bonds_angstrom": {"O156": 1.688, "O159": 1.766, "O211": 1.843, "O162": 1.92}, "bond_angles_degrees": [93.9, 100.2, 108.3, 114.3, 116.3, 124.3], "iao_charge": 1.32, "iao_charge_in_the_clean_stack": 1.3}, {"atom": "O159", "bonds_angstrom": {"Si144": 1.62, "Al197": 1.766}, "bond_angles_degrees": [120.7], "iao_charge": -0.91, "iao_charge_in_the_clean_stack": -0.86}, {"atom": "Al221", "bonds_angstrom": {"O223": 1.823, "O154": 1.832, "O238": 1.844, "O199": 1.943, "O155": 2.009}, "iao_charge": 1.3, "iao_charge_in_the_clean_stack": 1.28}, {"atom": "O238", "bonds_angstrom": {"Al273": 1.828, "Al281": 1.839, "Al221": 1.844}, "bond_angles_degrees": [104.7, 117.3, 122.8], "iao_charge": -0.88, "iao_charge_in_the_clean_stack": -0.85}], "new_bonds_angstrom": {"C125–C286": 1.56, "C129–C286": 1.56, "C132–C286": 1.57, "O156–Al248": 1.79, "O162–Al197": 1.92}, "broken_bonds_angstrom": {"O152–Al197": 3.63, "O159–Al221": 2.89, "Al197–O238": 3.35}, "largest_move_of_a_host_atom_angstrom": {"within 5 Å": 1.61, "beyond": 0.4}, "hirshfeld_spins": {"C286": 0.53}, "hyperfine_couplings_MHz": [{"atom": "C286", "isotope": "C-13", "isotropic": 187.2, "principal_values": [114.1, 114.1, 333.6]}, {"atom": "Si117", "isotope": "Si-29", "isotropic": -81.7, "principal_values": [-92.3, -76.6, -76.1]}, {"atom": "Si110", "isotope": "Si-29", "isotropic": -81.7, "principal_values": [-91.6, -76.9, -76.5]}, {"atom": "Si114", "isotope": "Si-29", "isotropic": -69.3, "principal_values": [-78.3, -65.0, -64.6]}], "localised_orbitals": [{"eV": 2.08, "spin": "up", "filling": 1.0, "share_on_the_near_atoms": 0.83, "largest_shares": {"C286": 0.43, "O156": 0.08}}], "included_correction_for_periodic_images_eV": 0.11, "near_atoms_angstrom": {"C286": [0.02, 0.05, -0.32], "C132": [-0.35, -1.46, -0.55], "C125": [-1.09, 1.12, -0.54], "C129": [1.51, 0.47, -0.54], "O156": [0.1, 0.22, 2.17], "Al197": [-0.39, -1.38, 2.44], "Si147": [0.84, -2.81, 0.09], "Si144": [-2.05, -2.11, 0.12], "Si117": [-0.4, -1.67, -2.44], "Si110": [-1.24, 1.25, -2.43], "Si137": [-2.88, 0.81, 0.18], "Si150": [2.93, -0.69, 0.09], "Si114": [1.7, 0.52, -2.43], "Si142": [-0.76, 2.92, 0.1], "Si145": [2.09, 2.19, 0.09], "C96": [0.02, 0.03, -3.11], "O159": [-1.83, -2.11, 1.73], "O162": [0.79, -2.75, 1.79], "O152": [-2.88, 1.17, 1.75], "Al268": [-2.29, 2.58, 2.68], "O211": [-0.59, -1.36, 4.27], "O238": [-3.45, -1.63, 3.78], "O155": [-5.2, -1.79, 1.81], "Al281": [-2.16, -1.95, 5.05], "Al221": [-4.24, -3.11, 2.99], "Al273": [-4.83, -0.46, 4.03], "O154": [-4.22, -4.48, 1.78], "O199": [-3.23, -4.47, 3.93], "O223": [5.35, -2.94, 3.99]}}, "change of HSE06's formation energy in a cell of twice the area, eV": 0.09, "higher_forms_without_the_electronic_search": {"r²SCAN": [{"eV_higher": 0.27, "net_spin_moment_mu_B": 1, "new_bonds_angstrom": {"C125–C286": 1.58, "C129–C286": 1.57, "C132–C286": 1.57, "O156–Al248": 1.77}, "broken_bonds_angstrom": {"O159–Al221": 2.78, "Al197–O238": 2.59}}, {"eV_higher": 0.43, "net_spin_moment_mu_B": 1, "new_bonds_angstrom": {"C125–C286": 1.57, "C129–C286": 1.59, "C132–C286": 1.59, "O156–Al243": 1.93, "O156–Al248": 1.94, "O156–Al264": 2.28, "O162–Al197": 1.79, "O165–Al197": 1.82, "Al197–O205": 1.77, "Al210–O285": 1.77, "O211–Al253": 1.91, "O250–Al277": 1.96}, "broken_bonds_angstrom": {"O152–Al197": 4.87, "O159–Al197": 3.82, "O160–Al264": 2.67, "O165–Al217": 2.64, "Al197–O211": 3.08, "Al197–O238": 4.89, "O205–Al217": 2.68, "Al210–O250": 3.0, "Al221–O223": 2.48, "Al248–O285": 3.66}}]}}, {"charge": "−2", "formation_energy_eV": {"HSE06": 9.78, "HISS": 10.88, "r²SCAN": 8.95}, "in_HSE06": {"net_spin_moment_mu_B": 0, "atoms": [{"atom": "C286", "bonds_angstrom": {"C132": 1.652, "C125": 1.655, "C129": 1.666, "Al197": 2.077}, "bond_angles_degrees": [93.7, 95.0, 107.7, 110.3, 115.0, 134.5], "iao_charge": -0.23}, {"atom": "O152", "bonds_angstrom": {"Si137": 1.604, "Al268": 1.81}, "bond_angles_degrees": [134.9], "iao_charge": -0.91, "iao_charge_in_the_clean_stack": -0.85}, {"atom": "Al197", "bonds_angstrom": {"O156": 1.772, "O165": 1.886, "O162": 1.9, "C286": 2.077}, "bond_angles_degrees": [87.7, 92.1, 105.0, 106.1, 120.4, 131.8], "iao_charge": 1.21, "iao_charge_in_the_clean_stack": 1.3}, {"atom": "O159", "bonds_angstrom": {"Si144": 1.599, "Al221": 1.861}, "bond_angles_degrees": [134.1], "iao_charge": -0.92, "iao_charge_in_the_clean_stack": -0.86}, {"atom": "O160", "bonds_angstrom": {"Si145": 1.649, "Al248": 1.996, "Al201": 2.035}, "bond_angles_degrees": [94.6, 123.8, 133.0], "iao_charge": -0.87, "iao_charge_in_the_clean_stack": -0.84}, {"atom": "Al264", "bonds_angstrom": {"O191": 1.779, "O285": 1.784, "O213": 1.788, "O165": 1.897}, "bond_angles_degrees": [90.0, 96.2, 99.4, 102.4, 124.8, 130.6], "iao_charge": 1.34, "iao_charge_in_the_clean_stack": 1.34}, {"atom": "O165", "bonds_angstrom": {"Si150": 1.689, "Al197": 1.886, "Al264": 1.897}, "bond_angles_degrees": [103.4, 105.5, 142.1], "iao_charge": -0.85, "iao_charge_in_the_clean_stack": -0.86}, {"atom": "Al217", "bonds_angstrom": {"O223": 1.74, "O191": 1.829, "O164": 1.868, "O205": 1.875, "O155": 1.984}, "iao_charge": 1.28, "iao_charge_in_the_clean_stack": 1.27}], "new_bonds_angstrom": {"C125–C286": 1.66, "C129–C286": 1.67, "C132–C286": 1.65, "O156–Al243": 1.91, "O156–Al248": 1.89, "O162–Al197": 1.9, "O165–Al197": 1.89, "Al197–C286": 2.08, "Al210–O285": 1.76, "O211–Al253": 1.88, "Al231–O239": 2.09, "Al234–O242": 2.29, "O250–Al277": 1.94}, "broken_bonds_angstrom": {"O152–Al197": 4.1, "O159–Al197": 3.63, "O160–Al264": 2.66, "O165–Al217": 2.75, "Al197–O211": 3.38, "Al197–O238": 4.76, "Al210–O250": 3.12, "O239–Al255": 2.59, "Al248–O285": 3.61}, "largest_move_of_a_host_atom_angstrom": {"within 5 Å": 2.7, "beyond": 1.66}, "included_correction_for_periodic_images_eV": 0.26, "near_atoms_angstrom": {"C286": [0.03, -0.06, 0.0], "C125": [-1.1, 1.06, -0.46], "C129": [1.51, 0.45, -0.56], "C132": [-0.42, -1.56, -0.49], "Al197": [0.79, -0.69, 1.83], "Si110": [-1.25, 1.18, -2.37], "Si117": [-0.45, -1.72, -2.4], "Si114": [1.66, 0.48, -2.43], "Si147": [0.82, -2.87, 0.05], "Si137": [-2.9, 0.75, 0.2], "Si150": [2.93, -0.69, 0.01], "Si142": [-0.81, 2.9, 0.08], "Si145": [2.04, 2.21, 0.07], "C96": [-0.01, -0.03, -3.09], "Si144": [-2.17, -2.25, 0.2], "O165": [2.66, -0.51, 1.67], "O162": [0.89, -2.58, 1.73], "O156": [0.88, 0.43, 3.2], "O160": [1.9, 2.3, 1.72], "O152": [-2.89, 1.11, 1.76], "Al248": [0.33, 2.22, 2.95], "O159": [-2.36, -2.49, 1.77], "Al268": [-2.48, 2.59, 2.73], "Al264": [3.21, 0.5, 3.17], "O205": [2.73, -2.47, 3.76], "O164": [3.68, -3.49, 1.74], "Al201": [2.96, 3.59, 2.88], "O285": [2.66, 0.22, 4.85], "O213": [3.93, 2.14, 3.27], "Al221": [-3.81, -2.94, 2.85], "Al217": [4.4, -2.24, 2.93], "O191": [4.69, -0.47, 3.29], "O155": [-5.13, -1.95, 1.75], "O223": [5.55, -2.98, 4.01]}}, "higher_forms_without_the_electronic_search": {"r²SCAN": [{"eV_higher": 1.02, "net_spin_moment_mu_B": 0, "new_bonds_angstrom": {"C125–C286": 1.69, "C129–C286": 1.69, "C132–C286": 1.63, "O156–Al243": 1.91, "O156–Al248": 1.79, "O162–Al197": 2.05}, "broken_bonds_angstrom": {"O152–Al197": 3.42, "O159–Al221": 3.0, "O160–Al264": 2.74, "Al197–O238": 3.55, "Al248–O285": 3.36}}, {"eV_higher": 1.21, "net_spin_moment_mu_B": 0, "new_bonds_angstrom": {"Si110–C286": 1.87, "C125–C129": 1.68, "C125–C132": 1.65, "C125–Al197": 2.12, "C125–C286": 1.66, "Si137–C286": 1.91, "Si142–C286": 1.93, "O156–Al243": 1.99, "O156–Al248": 1.79, "O211–Al253": 1.93}, "broken_bonds_angstrom": {"Si110–C125": 2.96, "C125–Si137": 2.91, "C125–Si142": 3.03, "O159–Al221": 3.05, "O160–Al264": 2.65, "Al197–O211": 2.68, "Al197–O238": 3.49, "Al248–O285": 3.13}}, {"eV_higher": 1.58, "net_spin_moment_mu_B": 0, "new_bonds_angstrom": {"C125–C286": 1.56, "C129–C286": 1.57, "C132–C286": 1.57, "O156–Al248": 1.78, "O162–Al197": 1.92}, "broken_bonds_angstrom": {"O152–Al197": 3.63, "O159–Al221": 2.86, "Al197–O238": 3.35}}]}}], "to_add_to_HSE06's_formation_energies_eV": {"with Si from 4H-SiC that is in equilibrium with the element C": -0.55, "with C from 4H-SiC that is in equilibrium with the element Si": 0.55}, "agreement_of_the_functionals": {"formation_energies_of_one_sign": "5 of 5"}, "run_times": ["r²SCAN relaxation in our DFT code, 40 runs (285 atoms): 49 to 1,005 s each on 16 vCPUs (AMD EPYC, AMD EPYC 9755, Intel Xeon, Intel Xeon 6975P-C).", "search of the defect's forms with the learned potential PET-MAD, 2 runs (285 atoms): 383 to 495 s each on 16 vCPUs (AMD EPYC, Intel Xeon).", "r²SCAN single point with a search for lower states in our DFT code, 8 runs (285 atoms): 80 to 376 s each on 16 vCPUs (AMD EPYC, AMD EPYC 9755, Intel Xeon, Intel Xeon 6975P-C).", "r²SCAN rough single points on the proposed forms in our DFT code, 4 runs (285 atoms): 72 to 147 s each on 16 vCPUs (AMD EPYC, Intel Xeon).", "relaxations with a learned potential, and not DFT, 10 runs (285 atoms): 8 to 19 s each on one shared H100.", "HSE06 relaxation in our DFT code (285 atoms): 221 s on 16 vCPUs (AMD EPYC).", "HSE06 single point with a search for lower states in our DFT code (285 atoms): 33 s on one H200.", "HSE06 relaxation in our DFT code, 9 runs (285 to 570 atoms): 14 to 69 s each on one H100.", "HSE06 single point with a search for lower states in our DFT code, 9 runs (285 atoms): 379 to 884 s each on 32 vCPUs (AMD EPYC, Intel Xeon).", "HISS single point with a search for lower states in our DFT code, 5 runs (285 atoms): 422 to 814 s each on 32 vCPUs (AMD EPYC, Intel Xeon).", "HISS single point with a search for lower states in our DFT code (285 atoms): 75 s on one H200.", "TASK single point with a search for lower states in our DFT code, 6 runs (285 atoms): 85 to 757 s each on 16 vCPUs (AMD EPYC, Intel Xeon).", "HSE06 relaxation in our DFT code, 3 runs (570 atoms): 599 to 1,953 s each on 32 vCPUs (AMD EPYC, Intel Xeon)."]}